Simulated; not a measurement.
{"formula": "BaSrCu2Sn4", "space_group": "Amm2", "property": "optical response and colour of a metal", "method": {"name": "r²SCAN", "program": "dft", "known_error": "In our tests on 21 metals, its reflectance near 633 nm missed the measured one by 4 percentage points in the median, but by 19 to 28 in copper, TiN and AuAl₂, and in an earlier test by 38 in VN."}, "notes": ["The spectrum is that of independent particles, without local fields or spin–orbit coupling. The free electrons' damping isn't calculated, but taken as 0.1 eV. The transitions between bands are smeared by 0.1 eV, and their lifetimes, which would smooth peaks and dips, are left out.", "A reflectance is a flat surface's at normal incidence, and the colour is that of its mirror reflection in daylight. They and ε are means over polarisations. The film is free-standing and has that mean ε, and the sunlight is AM1.5G. The sphere is far smaller than the wavelength, and a value for a range is a mean over photon energy. The dip is the lowest clear local minimum from 390 to 750 nm, and its place is only rough.", "r²SCAN puts the filled d bands of Cu too high, so any transitions from them begin too low, in a true metal by some tenths of an eV.", "The lowest plasmon is taken as the first energy at which ε₁ rises through zero with an ε₂ under 2, or under 5 if that zero is sharp. The strongest peak of energy loss can lie far higher. Over 8 eV ε₁ often grazes zero, so the plasmon can be many eV wide, and another zero could have counted. Its energy hasn't been tested against measurement."], "values": {"unscreened_plasma_energy_of_free_electrons_eV": 4.13, "least_unscreened_plasma_energy_over_polarisations_eV": 2.38, "polarisation_of_plasmon_and_onset": "along a", "lowest_plasmon_eV": 11.69, "interband_onset_eV": null, "reflectance_percent": {"450 nm": 44, "550 nm": 49, "633 nm": 49, "650 nm": 49}, "permittivity_at_633_nm": {"ε1": 1.8, "ε2": 16}, "dip_in_reflectance": {"wavelength_nm": 440, "reflectance_percent": 44}, "interband_ε2": {"0.5 eV": 37, "0.75 eV": 19, "1 eV": 17, "1.25 eV": 18, "1.5 eV": 14, "2 eV": 16, "3 eV": 14, "5 eV": 6.4}, "colour_CIELAB": {"L*": 75, "a*": -1, "b*": 4, "C*": 4}, "sunlight_absorbed_by_an_opaque_piece_percent": 46, "daylight_through_a_10_nm_film_percent": 30, "width_of_hyperbolic_range_eV": 0.0, "absorption_of_a_small_sphere_in_water_um2_per_um3": {"400 to 700 nm": 18, "700 to 1350 nm": 7.5}, "mean_interband_ε2_from_800_to_2500_nm": 19}, "structure": {"cell": {"a": 4.604, "b": 4.719, "c": 19.464}, "sites": [["Ba", "2a", 0, 0, 0], ["Sr", "2b", 0.5, 0, 0.217], ["Cu", "2a", 0, 0, 0.7866], ["Cu", "2b", 0.5, 0, 0.4316], ["Sn", "2a", 0, 0, 0.3575], ["Sn", "2a", 0, 0, 0.6543], ["Sn", "2b", 0.5, 0, 0.568], ["Sn", "2b", 0.5, 0, 0.8571]], "relaxed_in": "r²SCAN", "starting_structure": "a calculated one from the Open Quantum Materials Database"}, "ground_state": {"method": "r²SCAN", "program": "dft", "energy_above_hull_meV_per_atom": 15, "magnetic_order": "none"}, "notes_on_the_results": {"notes": ["The free electrons' plasma energy is 4.13 eV (4.8 along a, 4.7 along b and 2.4 along c). The plasmon is given for light polarised along a, where the crystal conducts best. That polarisation's ε₁ first rises through zero at 1.65 eV, but with an ε₂ of 18 that is too damped to count as a plasmon. The lowest zero that is sharp, or has little loss, is the plasmon at 11.69 eV.", "For light polarised along a, the ε₂ of the transitions between bands is already over 1 at 0.3 eV, the lowest energy that is looked at, so no onset is given. A clear window, in which it stays under 1 just above the plasmon, is looked for only where the plasmon lies under 5 eV.", "At 633 nm, by axis, ε is −0.10 + 18i along a, −1.3 + 13i along b and 6.7 + 17i along c. Depending on the polarisation, it reflects 52% along a, 48% along b and 47% along c, a contrast of 5 points.", "The absorption of a small sphere of it in water has no strong, clear peak between 0.5 and 5 eV, but rises to 82 μm² per μm³ by 5 eV. The sphere's plasmon needs ε₁ near −3.5 and a small ε₂.", "From 0.98 eV to 3.68 eV, ε₁ is negative for one polarisation and positive for another. But to count as hyperbolic it has to be larger in size than ε₂ in both, and no such range is 0.05 eV wide. Within that stretch it comes nearest at 1.48 eV, where ε is −3.2 + 17i along a, −9.0 + 15i along b and 10 + 13i along c."]}, "run_times": {"this_property": ["r²SCAN single point with independent-particle optics (8 atoms, 270 k-points, 135-point k-mesh for the optics, 127 bands, k·p interpolation between the k-points): 2.1 min on 4 vCPUs (AMD EPYC)."]}}